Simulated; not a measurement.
{"formula": "FeAs2O6", "space_group": "C2/m", "property": "effective masses", "method": {"name": "r²SCAN+U without spin–orbit coupling or phonons, as the bare bands' conductivity masses, averaged over each edge's carriers at 300 K", "program": "The DFT code and BoltzTraP2 26.3.1"}, "notes": ["A carrier's mass is the harmonic mean over directions.", "The distance to the next band is the least at one k-point, among the states within 0.1 eV of the edge.", "The moments are held in their order, which a real crystal may have lost at 300 K. Another order, even of nearly the same energy, can halve or double a heavy mass.", "Values are capped at 50 mₑ. A heavier mass is only rough, and the interpolation's noise can make it far too light.", "These masses can depend strongly on the U, and with the same U two codes differed by a quarter in one of our tests. Real carriers in such a crystal may hop as small polarons, which are left out.", "The remaining notes are on the crystal's structure and ground state.", "In our tests on oxides, the gap in r²SCAN with a U missed measured ones by 0.5 eV on average, and was about as often too wide as too narrow.", "r²SCAN+U can choose the wrong magnetic order, or give one to a crystal that really has none.", "With a U, an order of the d orbitals can distort a crystal far more than it really does."], "caution": "Some of these results are doubtful; see the notes after them.", "structure": {"cell": {"a": 4.809, "b": 8.278, "c": 4.603, "beta": 90.14}, "sites": [["Fe", "2a", 0, 0, 0], ["As", "4h", 0, 0.3331, 0.5], ["O", "4i", 0.3658, 0, 0.2795], ["O", "8j", 0.1831, 0.1822, 0.7195]], "relaxed_in": "r²SCAN+U (U = 2.5 eV on Fe)", "starting_structure": "a calculated one, made by putting other elements into a structure from the Materials Project or the Crystallography Open Database and relaxing it with the learned potential PET-OMat"}, "values": {"electron_mass_mₑ": 0.37, "electron_masses_by_direction_mₑ": {"at 2° from the normal to the bc plane": 0.33, "along b": 0.34, "at 2° from c": 0.46}, "electron_density_of_states_mass_mₑ": 0.36, "effective_density_of_conduction_states_at_300_K_per_cm3": 5.5e+18, "distance_to_the_next_conduction_band_of_its_spin_eV": 1.25, "hole_mass_mₑ": 12, "hole_masses_by_direction_mₑ": {"along b": 6.7, "along a": 9.2, "along c": "over 50"}, "hole_density_of_states_mass_mₑ": 10, "effective_density_of_valence_states_at_300_K_per_cm3": 8.5e+20, "distance_to_the_next_valence_band_of_its_spin_eV": 1.44}, "ground_state": {"method": "r²SCAN+U", "program": "dft", "energy_above_hull_meV_per_atom": 0, "magnetic_order": "antiferromagnetic"}, "notes_on_the_results": {"notes": ["Holes: 6.66 mₑ along b, 9.24 along a and 510 along c, with a harmonic mean of 11.5. Their density-of-states mass, with all bands and valleys, is 10.5 mₑ. At the edge's own wavevector, the next band of its spin lies 1.52 eV lower. Among the states within 0.1 eV of the edge, that vertical distance falls to about 1.44 eV.", "The magnetic cell is twice as large as the crystal's primitive cell. That folds the bands, so the next band can be the same one, brought from another wavevector.", "The remaining notes are on the crystal's structure and ground state.", "The crystal's structure is within 0.1 Å of space group P-31m.", "The crystal's relaxation began in space group P-31m with 9 atoms in the primitive cell, and didn't keep that symmetry.", "Learned potentials relaxed some other structures of this formula and put them higher, and DFT didn't calculate them, so one may still be lower."], "on_the_method": {"known_error": "We have no test on magnets or on bands as narrow as its holes', whose masses depend strongly on the functional and the U, and whose real carriers often hop as small polarons."}}, "run_times": {"this_property": ["r²SCAN+U single point with band energies, 6 runs (18 atoms, 192 k-points, spin-polarised): from 13 s (bands at 51 k-points) to 41 s (bands at 320 k-points) on 16 vCPUs, summing to 2.3 min.", "BoltzTraP2, band interpolation and Boltzmann transport (18 atoms, 4 bands, 352 irreducible k-points): 26 s on 4 vCPUs (AMD EPYC).", "Together these used 39 vCPU-minutes."]}}